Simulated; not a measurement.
{"subject": "A step of wet etching: the Ge–Si bond of Ge(SiH₃)(OH)₂–SiH₃, attacked in water by HF₂⁻, with no further water molecules", "context": "The cluster is a free molecule that stands for one site of SiGe, with no lattice to hold it. The etchant is met in buffered and dilute HF. Clusters and etchants are crossed systematically, so this needn't be a workable etch, and one step's rate isn't a film's etch rate.", "cluster_smiles": "[OH][Ge:1]([OH])([SiH3])[SiH3:2]", "etchant_smiles": "[F-:3].F", "numbered_atoms": "1 is the centre, 2 leaves it, and 3 or an atom like it attacks. Protons on N, O, S and halogens are free to move, so the names are of the starting forms.", "total_charge": -1, "method": {"search": "A learned potential (OrbMol-v2), with a correction for the solvent that we fitted to DFT, searched at random for the complexes, intermediates and saddles, with protons passing directly or by way of the other molecules. It kept only paths on which the named etchant breaks the named bond, though a water may bind the centre too, and which leave the cluster's other bonds whole. So an attack by another of the molecules, on another bond or on a capping group may be faster. Most of that search ran on a quicker network that we taught to copy the potential, which then refined the lowest. All structures are closed shells, so no path by way of radicals, or of the solid's own electrons and holes, was searched.", "structures_and_vibrations": "B3LYP-D4 in PySCF, in a C-PCM continuum of water with SMD's radii (but at least 2 Å for metals), then converged the lowest candidates, followed each saddle downhill to both its ends by relaxations in short steps, and gave the vibrations, by differences of its forces. Its basis is def2-SVP on H to F, and def2-TZVP on heavier atoms without the main groups' f functions, with diffuse functions on N, chalcogens and halogens. Every structure, vibration and energy here is from DFT or beyond. ", "energies": "Final energies are single points by PySCF, in the def2-TZVPD basis with density fitting, in SMD's continuum of water at 25 °C, with SMD18's radii for Br and I and at least 2 Å for each metal. Elements past Kr have def2's scalar-relativistic core potentials, and there is no other relativity, no spin–orbit coupling and no counterpoise correction. The second continuum is C-PCM, with 1.2 times the van der Waals radii (1.32 Å for H, and at least 2.4 Å for metals) and no surface tensions. The values in a vacuum are on the same structures. There most ions with two or more negative charges don't bind their last electrons, which only the basis holds in. CCSD(T) is a composite estimate of its basis limit in a vacuum, with ωB97M-V's solvation energy added: Hartree–Fock in quadruple zeta, MP2's correlation extrapolated from triple and quadruple zeta (both by PySCF), and Psi4's DLPNO-CCSD(T) less its local MP2 in triple zeta, with its normal cut-offs, but for a tight one on pairs and looser ones on triples. The bases are jun-cc-pV(n+d)Z for H, B to F and Al to Cl, cc-pwCVnZ for the d block, and aug-cc-pwCVnZ less its highest diffuse shell for the heavier p block, with core potentials from Cu on. The d block's outer cores and the heavier p block's d shells are correlated, and other cores are frozen. On 14 small reactions of ours, the local approximation was 0.014 eV (0.6% of their mean size) from canonical CCSD(T) on average, and at most 0.04 eV (3%), and bound every complex a little too weakly.", "charges_and_bond_orders": "Charges, Wiberg's bond orders (both in intrinsic atomic orbitals) and frontier levels are ωB97M-V's in SMD. Atoms are numbered by their lines in that point's own structure, and angles are in degrees.", "free_energies": "A free energy adds to each method's energy the zero-point and thermal terms of a rigid rotor and harmonic oscillator, with Grimme's free-rotor entropy for soft modes, at 1 mol/L. Each state is the lowest arrangement that was found for it, with no symmetry number or entropy of conformers, so values are for one bond. Changes of conformer and of hydrogen bonds, the moves of protons away from an intermediate's centre or within the reactants' and products' complexes, and a metal's uptake of water are all taken to be fast.", "barriers_and_rates": "The barrier is the largest rise in free energy along the path, from the separate reactants, their complex, or any intermediate that is reached before that rise's top. B3LYP-D4, with estimated thermal terms, judges which minima off the path are so reached. But where such a minimum seemed deep enough to raise the barrier, and its way in lay within about 30 kJ/mol of that top, ωB97M-V at 25 °C settles it for all methods. Every method's barrier is along the path that is lowest by ωB97M-V, which needn't be its own lowest. Rates are Eyring's, with no tunnelling or recrossing. The continuum is that of pure water at 25 °C at every temperature, which is a rough stand-in for a hot or concentrated bath, and its own entropy is counted in the energy. Bringing molecules together costs a gas's entropy here, so a barrier from the separate reactants probably grows too fast with temperature, by roughly 15 kJ/mol in 100 K, and these rates give no reliable activation energy."}, "known_errors": "These calculations missed their check against measurements, in every method. On 31 measured rates of molecules in water, ωB97M-V's barriers are 13 kJ/mol (17%) off on average, which is over a hundredfold in rate. It orders 49 of 53 clearly different pairs of molecules' rates rightly, but its differences are about as far off as the measured ones are large. Against 19 etch rates of Si, Ge and their compounds, each taken as one site's barrier, it's 27 kJ/mol (30%) off, and orders only 16 of 21 clear pairs rightly, so it doesn't predict selectivities. Its 22 activation energies are 30 kJ/mol (51%) too low on average. No molecule tested an oxidation, fluoride's attack on Si, or any bond of Si or Ge but Si–O, and nothing tested HfO₂, ZrO₂, a low-k film or any III–V compound but AlN. For bonds of Ge, ωB97M-V rightly makes SiGe slower than Si in TMAH, but with a barrier 40 kJ/mol (46%) too high. That of Ge in H₂O₂ is 57 (83%) too high, which wrongly makes it slower than Si there, though it really etches far faster. The continuum alone hydrates a small ion too weakly, so with few waters the separate reactants lie too high, by tens of kJ/mol where there are none, and the levels above them are too low. The barrier can still be much higher, with so little water to carry a proton or hydrate the group that leaves. In our own tests, three new searches in place of the one, with an earlier and less thorough way of following them up, moved 102 barriers by 4 kJ/mol (6%) on average, 13 of them by over 10, and by at most 26. Converging and vibrating the structures again in a triple-zeta basis on every atom moved 21 smaller cases' barriers by 1.2 kJ/mol (1.4%) on average, and by at most 4. The forces leave out the grid's response. Adding it, on a finer grid, moved 34 structures' free energies by 0.3 kJ/mol on average (0.4% of a typical barrier), and by at most 3.", "separate_reactants": {"about": "The zero of every level is the cluster alone at 1 mol/L, and the etchant together with its waters at 1 mol/L, each in the continuum.", "cluster": {"centre": "Ge2", "centre's_charge": 0.85, "centre's_neighbours": [{"atoms": "Ge2–Si5", "group": "SiH₃, which leaves", "length_ang": 2.409, "bond_order": 0.93, "charge": 0.41}, {"atoms": "Ge2–O1", "group": "OH", "length_ang": 1.83, "bond_order": 0.74, "charge": -0.89, "hydrogen_bonds_accepted": 0, "angle_from_the_leaving_atom": 109}, {"atoms": "Ge2–O3", "group": "OH", "length_ang": 1.83, "bond_order": 0.74, "charge": -0.89, "hydrogen_bonds_accepted": 0, "angle_from_the_leaving_atom": 110}, {"atoms": "Ge2–Si4", "group": "SiH₃", "length_ang": 2.398, "bond_order": 0.96, "charge": 0.44, "angle_from_the_leaving_atom": 123}], "highest_filled_eV": -9.511, "lowest_empty_eV": 0.824}, "etchant_with_its_waters": {"molecules": "HF₂⁻", "highest_filled_eV": -11.583}}, "mechanism": "associative: the centre takes a new group, and the bond breaks afterwards", "lowest_path_found": [{"point": "the reactants' complex", "molecules": "GeSi₂H₈O₂ + HF₂⁻", "free_energy_at_25_C_kJ_per_mol": {"ωB97M-V": 3.2, "PBE0-D3(BJ)": 2.6, "r²SCAN-D4": -4.3, "LC-ωPBE-D3(BJ)": 8.5, "CCSD(T)": 4.5, "ωB97M-V in C-PCM": 3.6}, "energy_without_thermal_terms_by_ωB97M-V_kJ_per_mol": -40.6, "centre": "Ge2", "centre's_charge": 0.85, "centre's_neighbours": [{"atoms": "Ge2–Si5", "group": "SiH₃, which leaves", "length_ang": 2.398, "bond_order": 0.96, "charge": 0.43}, {"atoms": "Ge2–O1", "group": "OH", "length_ang": 1.823, "bond_order": 0.76, "charge": -0.91, "hydrogen_bonds_accepted": 0, "angle_from_the_leaving_atom": 106}, {"atoms": "Ge2–O3", "group": "OH", "length_ang": 1.823, "bond_order": 0.76, "charge": -0.91, "hydrogen_bonds_accepted": 0, "angle_from_the_leaving_atom": 105}, {"atoms": "Ge2–Si4", "group": "SiH₃", "length_ang": 2.409, "bond_order": 0.93, "charge": 0.39, "angle_from_the_leaving_atom": 121}]}, {"point": "saddle 1", "what": "Between the two ends of its descents, Ge2–F7 forms.", "unstable_mode_per_cm": "70i", "that_mode_mostly_changes": ["Ge2–F7"], "free_energy_at_25_C_kJ_per_mol": {"ωB97M-V": 48.1, "PBE0-D3(BJ)": 52.2, "r²SCAN-D4": 44.2, "LC-ωPBE-D3(BJ)": 54.0, "CCSD(T)": 53.4, "ωB97M-V in C-PCM": 45.2}, "energy_without_thermal_terms_by_ωB97M-V_kJ_per_mol": 1.5, "centre": "Ge2", "centre's_charge": 0.86, "centre's_neighbours": [{"atoms": "Ge2–Si5", "group": "SiH₃, which leaves", "length_ang": 2.4, "bond_order": 0.93, "charge": 0.41}, {"atoms": "Ge2–O1", "group": "OH", "length_ang": 1.857, "bond_order": 0.66, "charge": -0.83, "hydrogen_bonds_accepted": 1, "angle_from_the_leaving_atom": 108}, {"atoms": "Ge2–O3", "group": "OH", "length_ang": 1.833, "bond_order": 0.74, "charge": -0.89, "hydrogen_bonds_accepted": 0, "angle_from_the_leaving_atom": 111}, {"atoms": "Ge2–Si4", "group": "SiH₃", "length_ang": 2.392, "bond_order": 0.95, "charge": 0.44, "angle_from_the_leaving_atom": 122}, {"atoms": "Ge2–F7", "group": "F", "length_ang": 2.692, "bond_order": 0.08, "charge": -0.8, "hydrogen_bonds_accepted": 1, "angle_from_the_leaving_atom": 79}]}, {"point": "intermediate 1", "what": "an adduct", "molecules": "GeSi₂H₈O₂F⁻ + HF", "free_energy_at_25_C_kJ_per_mol": {"ωB97M-V": 21.0, "PBE0-D3(BJ)": 27.4, "r²SCAN-D4": 15.9, "LC-ωPBE-D3(BJ)": 29.8, "CCSD(T)": 33.6, "ωB97M-V in C-PCM": 18.3}, "energy_without_thermal_terms_by_ωB97M-V_kJ_per_mol": -22.2, "centre": "Ge2", "centre's_charge": 0.91, "centre's_neighbours": [{"atoms": "Ge2–Si5", "group": "SiH₃, which leaves", "length_ang": 2.395, "bond_order": 0.93, "charge": 0.41}, {"atoms": "Ge2–O1", "group": "OH", "length_ang": 2.027, "bond_order": 0.44, "charge": -0.83, "hydrogen_bonds_accepted": 1, "angle_from_the_leaving_atom": 93}, {"atoms": "Ge2–O3", "group": "OH", "length_ang": 1.838, "bond_order": 0.71, "charge": -0.9, "hydrogen_bonds_accepted": 0, "angle_from_the_leaving_atom": 117}, {"atoms": "Ge2–Si4", "group": "SiH₃", "length_ang": 2.398, "bond_order": 0.93, "charge": 0.4, "angle_from_the_leaving_atom": 127}, {"atoms": "Ge2–F6", "group": "F", "length_ang": 1.995, "bond_order": 0.37, "charge": -0.71, "hydrogen_bonds_accepted": 0, "angle_from_the_leaving_atom": 87}]}, {"point": "saddle 2", "what": "Between the two ends of its descents, Ge2–Si5 breaks.", "unstable_mode_per_cm": "39i", "that_mode_mostly_changes": ["Ge2–Si5"], "free_energy_at_25_C_kJ_per_mol": {"ωB97M-V": 115.9, "PBE0-D3(BJ)": 120.0, "r²SCAN-D4": 113.4, "LC-ωPBE-D3(BJ)": 136.6, "CCSD(T)": 122.6, "ωB97M-V in C-PCM": 112.0}, "energy_without_thermal_terms_by_ωB97M-V_kJ_per_mol": 78.8, "centre": "Ge2", "centre's_charge": 1.37, "centre's_neighbours": [{"atoms": "Ge2–Si5", "group": "SiH₃, which leaves", "length_ang": 3.766, "bond_order": 0.06, "charge": -0.28}, {"atoms": "Ge2–O1", "group": "OH", "length_ang": 1.81, "bond_order": 0.71, "charge": -0.82, "hydrogen_bonds_accepted": 1, "angle_from_the_leaving_atom": 61}, {"atoms": "Ge2–O3", "group": "OH", "length_ang": 1.794, "bond_order": 0.77, "charge": -0.88, "hydrogen_bonds_accepted": 0, "angle_from_the_leaving_atom": 100}, {"atoms": "Ge2–Si4", "group": "SiH₃", "length_ang": 2.391, "bond_order": 0.91, "charge": 0.43, "angle_from_the_leaving_atom": 72}, {"atoms": "Ge2–F6", "group": "F", "length_ang": 1.784, "bond_order": 0.61, "charge": -0.59, "hydrogen_bonds_accepted": 0, "angle_from_the_leaving_atom": 156}]}, {"point": "intermediate 2", "what": "an intermediate with the bond broken and a new group on the centre", "molecules": "GeSiH₅O₂F + SiH₃⁻ + HF", "free_energy_at_25_C_kJ_per_mol": {"ωB97M-V": 107.9, "PBE0-D3(BJ)": 111.4, "r²SCAN-D4": 103.9, "LC-ωPBE-D3(BJ)": 127.8, "CCSD(T)": 113.8, "ωB97M-V in C-PCM": 104.6}, "energy_without_thermal_terms_by_ωB97M-V_kJ_per_mol": 75.9, "centre": "Ge2", "centre's_charge": 1.38, "centre's_neighbours": [{"atoms": "Ge2–Si5", "group": "SiH₃, which leaves", "length_ang": 4.054, "bond_order": 0, "charge": -0.25}, {"atoms": "Ge2–O1", "group": "OH", "length_ang": 1.789, "bond_order": 0.76, "charge": -0.82, "hydrogen_bonds_accepted": 1, "angle_from_the_leaving_atom": 50}, {"atoms": "Ge2–O3", "group": "OH", "length_ang": 1.788, "bond_order": 0.79, "charge": -0.87, "hydrogen_bonds_accepted": 0, "angle_from_the_leaving_atom": 142}, {"atoms": "Ge2–Si4", "group": "SiH₃", "length_ang": 2.393, "bond_order": 0.91, "charge": 0.43, "angle_from_the_leaving_atom": 70}, {"atoms": "Ge2–F6", "group": "F", "length_ang": 1.798, "bond_order": 0.58, "charge": -0.6, "hydrogen_bonds_accepted": 0, "angle_from_the_leaving_atom": 107}]}, {"point": "saddle 3", "what": "Between the two ends of its descents, H8 moves from F7 to O1 and H16 moves from O1 to Si5.", "unstable_mode_per_cm": "815i", "that_mode_mostly_changes": ["Si5–H16", "O1–H16"], "free_energy_at_25_C_kJ_per_mol": {"ωB97M-V": 108.4, "PBE0-D3(BJ)": 108.4, "r²SCAN-D4": 96.7, "LC-ωPBE-D3(BJ)": 124.4, "CCSD(T)": 114.6, "ωB97M-V in C-PCM": 104.8}, "energy_without_thermal_terms_by_ωB97M-V_kJ_per_mol": 83.8, "centre": "Ge2", "centre's_charge": 1.37, "centre's_neighbours": [{"atoms": "Ge2–Si5", "group": "SiH₃, which leaves", "length_ang": 4.076, "bond_order": 0, "charge": -0.1}, {"atoms": "Ge2–O1", "group": "OH", "length_ang": 1.771, "bond_order": 0.81, "charge": -0.85, "hydrogen_bonds_accepted": 1, "angle_from_the_leaving_atom": 45}, {"atoms": "Ge2–O3", "group": "OH", "length_ang": 1.793, "bond_order": 0.78, "charge": -0.87, "hydrogen_bonds_accepted": 0, "angle_from_the_leaving_atom": 132}, {"atoms": "Ge2–Si4", "group": "SiH₃", "length_ang": 2.392, "bond_order": 0.91, "charge": 0.42, "angle_from_the_leaving_atom": 72}, {"atoms": "Ge2–F6", "group": "F", "length_ang": 1.802, "bond_order": 0.58, "charge": -0.6, "hydrogen_bonds_accepted": 0, "angle_from_the_leaving_atom": 118}], "other_changing_bonds": [{"atoms": "O1–H8", "length_ang": 1.424, "bond_order": 0.26}, {"atoms": "O1–H16", "length_ang": 1.154, "bond_order": 0.47}, {"atoms": "Si5–H16", "length_ang": 1.94, "bond_order": 0.44}, {"atoms": "F7–H8", "length_ang": 1.009, "bond_order": 0.56}], "other_imaginary_modes_counted_as_real_per_cm": ["30i"]}, {"point": "the products' complex", "molecules": "GeSiH₅O₂F₂⁻ + SiH₄", "free_energy_at_25_C_kJ_per_mol": {"ωB97M-V": -45.4, "PBE0-D3(BJ)": -16.4, "r²SCAN-D4": -40.7, "LC-ωPBE-D3(BJ)": -26.9, "CCSD(T)": -28.2, "ωB97M-V in C-PCM": -44.8}, "energy_without_thermal_terms_by_ωB97M-V_kJ_per_mol": -87.7, "centre": "Ge2", "centre's_charge": 1.39, "centre's_neighbours": [{"atoms": "Ge2–Si5", "group": "SiH₄, which leaves", "length_ang": 4.185, "bond_order": 0, "charge": 0.57}, {"atoms": "Ge2–O1", "group": "OH", "length_ang": 1.818, "bond_order": 0.71, "charge": -0.88, "hydrogen_bonds_accepted": 0}, {"atoms": "Ge2–O3", "group": "OH", "length_ang": 1.821, "bond_order": 0.71, "charge": -0.9, "hydrogen_bonds_accepted": 0}, {"atoms": "Ge2–Si4", "group": "SiH₃", "length_ang": 2.389, "bond_order": 0.9, "charge": 0.37}, {"atoms": "Ge2–F6", "group": "F", "length_ang": 1.887, "bond_order": 0.45, "charge": -0.68, "hydrogen_bonds_accepted": 0}, {"atoms": "Ge2–F7", "group": "F", "length_ang": 1.947, "bond_order": 0.4, "charge": -0.69, "hydrogen_bonds_accepted": 0}]}], "barrier": {"at_25_C_kJ_per_mol": {"ωB97M-V": 115.9, "PBE0-D3(BJ)": 120.0, "r²SCAN-D4": 117.7, "LC-ωPBE-D3(BJ)": 136.6, "CCSD(T)": 122.6, "ωB97M-V in C-PCM": 112.0}, "range_over_the_methods_kJ_per_mol": 24.6, "that_range_as_percent_of_ωB97M-V's_barrier": 21, "by_ωB97M-V_it_runs": "from the separate reactants to saddle 2", "its_parts_by_ωB97M-V_kJ_per_mol": {"energy_in_a_vacuum": -40.6, "the_continuum": 119.4, "zero_point_energy": 1.2, "thermal_enthalpy": 1.6, "minus_T_times_entropy": 34.3}, "the_same_rise_by_the_structures'_B3LYP-D4_kJ_per_mol": 138.8}, "rates": [{"celsius": 25, "barrier_by_ωB97M-V_kJ_per_mol": 115.9, "log10_of_the_rate_per_second_with_1_mol_per_L_of_etchant": {"ωB97M-V": -7.5, "PBE0-D3(BJ)": -8.2, "r²SCAN-D4": -7.8, "LC-ωPBE-D3(BJ)": -11.1, "CCSD(T)": -8.7, "ωB97M-V in C-PCM": -6.8}, "log10_of_the_dilute_rate_constant_from_the_separate_reactants_by_ωB97M-V_L_per_mol_s": -7.5}, {"celsius": 80, "barrier_by_ωB97M-V_kJ_per_mol": 122.6, "log10_of_the_rate_per_second_with_1_mol_per_L_of_etchant": {"ωB97M-V": -5.3, "PBE0-D3(BJ)": -5.9, "r²SCAN-D4": -4.9, "LC-ωPBE-D3(BJ)": -8.3, "CCSD(T)": -6.3, "ωB97M-V in C-PCM": -4.7}}], "net_reaction": {"about": "That bond's reaction with the neutral reagent, between separate molecules in the continuum with no explicit water, each at 1 mol/L but for water, which is pure. Against eight measured equilibria, ωB97M-V's net reactions are 28 kJ/mol (109%) too favourable for the four in which HF replaces a borate's OH, and 6 (47%) off on average for the rest. Against the NBS tables (Wagman et al., J. Phys. Chem. Ref. Data 11, Suppl. 2, 1982), ωB97M-V in SMD hydrates a lone HF 14 kJ/mol (43%) too weakly, and a water 4 kJ/mol (16%) too strongly, which by itself makes the side with HF too high.", "smiles": "F + [OH][Ge]([OH])([SiH3])[SiH3] >> [OH][Ge]([OH])([F])[SiH3] + [SiH4]", "free_energy_at_25_C_kJ_per_mol": {"ωB97M-V": -73.9, "PBE0-D3(BJ)": -56.6, "r²SCAN-D4": -72.8, "LC-ωPBE-D3(BJ)": -64.5, "CCSD(T)": -65.0, "ωB97M-V in C-PCM": -73.4}, "energy_without_thermal_terms_by_ωB97M-V_kJ_per_mol": -66.2}, "other_saddles_or_held_points": {"about": "These are the structures' own B3LYP-D4 energies, with no thermal terms, above the reactants' complex. None is on the paths above.", "list": [{"between": ["intermediate 2", "a side reaction's product"], "is_a_saddle": true, "energy_kJ_per_mol": 142.1, "changing_bonds_ang": ["O–H 1.48", "Ge–Si 3.42", "F–H 0.99"]}, {"between": ["the products' complex", "intermediate 1"], "is_a_saddle": true, "energy_kJ_per_mol": 146.6, "changing_bonds_ang": ["Ge–Si 3.04", "F–H 0.98"]}]}, "starts_in_the_search": 9941, "series": ["Ge–SiH₃, with OH or SiH₃ on the centre, in which what changes is the number of SiH₃ groups on the centre", "Ge(SiH₃)–SiH₃, with H or OH on the centre, in which what changes is the number of OH groups on the centre", "Ge(SiH₃)–SiH₃, with OH or F on the centre, in which what changes is the number of F groups on the centre", "M(OH)₂ with two M′H₃ groups, one of which leaves, in which what changes is the elements M and M′", "Ge(SiH₃)(OH)₂–SiH₃ with each etchant"], "structures_ang": {"the separate cluster": ["O -0.869 -1.745 0.795", "Ge -0.064 -0.153 0.389", "O 0.074 0.758 1.970", "Si 2.197 -0.765 -0.128", "Si -1.464 1.079 -1.136", "H -1.830 -1.659 0.901", "H -0.764 1.171 2.234", "H 2.761 -1.532 1.010", "H 2.994 0.466 -0.354", "H 2.204 -1.599 -1.355", "H -0.835 2.392 -1.423", "H -1.609 0.303 -2.392", "H -2.795 1.282 -0.510"], "the reactants' complex": ["O -1.780 -0.174 0.052", "Ge -0.085 0.400 -0.294", "O 0.630 -0.801 -1.466", "Si 1.193 0.338 1.747", "Si -0.338 2.433 -1.540", "F 0.380 -3.217 -0.256", "F -1.509 -2.724 0.932", "H -1.762 -1.083 0.435", "H 0.629 -1.705 -1.072", "H 2.595 0.740 1.466", "H 0.602 1.277 2.734", "H 1.174 -1.040 2.300", "H 0.999 2.915 -1.970", "H -0.981 3.460 -0.683", "H -1.184 2.173 -2.732", "H -0.563 -2.991 0.346"], "saddle 1": ["O 0.518 -1.573 0.406", "Ge -0.465 -0.017 0.157", "O -2.169 -0.685 0.056", "Si -0.384 1.222 2.202", "Si 0.225 0.948 -1.930", "F 0.497 -3.251 -1.324", "F 2.190 0.227 0.535", "H 0.511 -2.527 -0.600", "H -2.345 -1.125 -0.791", "H 0.343 0.428 3.223", "H 0.313 2.511 1.972", "H -1.759 1.501 2.694", "H -0.940 1.112 -2.840", "H 1.221 0.058 -2.575", "H 0.826 2.282 -1.680", "H 1.417 -1.112 0.495"], "intermediate 1": ["O 0.242 1.604 -0.706", "Ge -0.368 0.081 0.484", "O -1.136 1.365 1.551", "Si 1.810 -0.653 1.167", "Si -1.742 -0.874 -1.228", "F -1.135 -1.278 1.728", "F 1.537 1.032 -2.601", "H 0.722 2.283 -0.206", "H -1.547 0.907 2.301", "H 2.007 -2.069 0.759", "H 1.912 -0.573 2.649", "H 2.901 0.164 0.572", "H -3.165 -0.757 -0.813", "H -1.414 -2.316 -1.380", "H -1.578 -0.210 -2.548", "H 0.954 1.294 -1.729"], "saddle 2": ["O -0.017 1.552 -0.714", "Ge 1.307 0.348 -0.438", "O 2.110 0.735 1.119", "Si 0.829 -1.937 -0.952", "Si -2.169 -0.411 0.794", "F 2.533 1.045 -1.530", "F 0.190 3.891 0.029", "H 0.113 2.943 -0.259", "H 1.690 0.286 1.871", "H -0.188 -1.935 -2.024", "H 0.339 -2.566 0.292", "H 2.094 -2.564 -1.406", "H -3.487 0.214 1.237", "H -1.770 -1.018 2.134", "H -2.741 -1.673 0.160", "H -0.833 1.092 -0.313"], "intermediate 2": ["O -0.289 1.433 0.474", "Ge -1.272 0.421 -0.625", "O -1.688 1.599 -1.903", "Si -0.415 -1.737 -1.206", "Si 1.728 -0.638 1.887", "F -2.817 0.229 0.274", "F 0.542 3.681 -0.080", "H 0.206 2.770 0.128", "H -2.153 1.188 -2.651", "H -0.443 -2.564 0.018", "H 0.958 -1.528 -1.712", "H -1.300 -2.291 -2.257", "H 1.126 -1.701 2.798", "H 2.607 -1.558 1.049", "H 2.806 -0.132 2.838", "H 0.404 0.827 0.967"], "saddle 3": ["O -0.351 1.285 0.567", "Ge -1.243 0.421 -0.696", "O -1.379 1.634 -2.009", "Si -0.529 -1.802 -1.219", "Si 1.798 -0.538 1.844", "F -2.926 0.331 -0.059", "F 0.262 3.634 0.425", "H 0.002 2.661 0.467", "H -1.771 1.270 -2.820", "H -0.578 -2.576 0.040", "H 0.846 -1.712 -1.756", "H -1.467 -2.348 -2.227", "H 1.419 -1.355 3.063", "H 2.387 -1.631 0.973", "H 3.076 0.104 2.347", "H 0.454 0.621 1.060"], "the products' complex": ["O 1.483 0.585 -0.951", "Ge 1.307 -0.269 0.644", "O 2.901 -0.745 1.387", "Si -0.779 -0.860 1.647", "Si -1.710 1.317 -1.784", "F 1.469 1.404 1.501", "F 1.296 -1.968 -0.307", "H 1.429 -0.075 -1.659", "H 3.119 -1.642 1.087", "H -1.729 -1.300 0.596", "H -0.531 -1.994 2.575", "H -1.371 0.269 2.407", "H -0.845 2.238 -2.560", "H -3.129 1.578 -2.136", "H -1.527 1.553 -0.332", "H -1.383 -0.090 -2.115"]}, "run_times": ["search by a learned potential (OrbMol-v2) plus a model of solvation, 2 runs (13 to 16 atoms): 35 to 889 s each on 16 vCPUs (AMD EPYC, Intel Xeon).", "convergence of saddles, with the descents to their ends, by B3LYP-D4 in C-PCM water, in PySCF, 7 runs (16 atoms): 136 to 827 s each on 8 vCPUs (AMD EPYC, Intel Xeon).", "relaxation of the lowest candidates by B3LYP-D4 in C-PCM water, in PySCF, 4 runs (16 atoms): 119 to 267 s each on 8 vCPUs (AMD EPYC, Intel Xeon).", "vibrations by B3LYP-D4 in C-PCM water, in PySCF, 8 runs (13 to 16 atoms): 110 to 238 s each on 16 vCPUs (AMD EPYC, Intel Xeon).", "def2-TZVPD single points in PySCF, in four functionals in SMD water, and in ωB97M-V also in C-PCM and a vacuum, 14 runs (2 to 16 atoms): 11 to 401 s each on 4 vCPUs (AMD EPYC, Intel Xeon).", "relaxation of the lowest candidates by B3LYP-D4 in C-PCM water, in PySCF, 6 runs (2 to 13 atoms): 12 to 128 s each on 4 vCPUs (AMD EPYC, Intel Xeon).", "search by a learned potential (OrbMol-v2) plus a model of solvation, 4 runs (2 to 10 atoms): 11 to 65 s each on 4 vCPUs (AMD EPYC).", "vibrations by B3LYP-D4 in C-PCM water, in PySCF, 4 runs (2 to 10 atoms): 6 to 150 s each on 4 vCPUs (AMD EPYC)."]}